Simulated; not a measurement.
{"material": "monolayer WSe₂ on ZrC(100)", "family": "contacts to monolayer semiconductors", "design": {"channel": "WSe2", "contact": "ZrC", "face": null}, "system": "monolayer WSe₂ on ZrC(100)", "channel": "WSe₂", "contact": "ZrC", "contact_structure": "rock salt", "contact_face": "(100)", "method": "One unstrained sheet on a slab of the contact, relaxed in r²SCAN+rVV10 by our DFT code, with 0.1 eV of Gaussian smearing, from a structure that the learned potential PET-MAD had chosen and relaxed. The free sheet's HSE06 band edges, with spin–orbit shifts from r²SCAN in VASP, are placed by the electrostatic potential at the sheet's innermost atoms. The values are the cells' weighted mean.", "check_against_measurements": {"summary": "Against published spectra of 18 monolayers on clean conductors (such as those of Bruix et al.), hole barriers were 0.20 eV off (root mean square, and 0.64 at worst), and the change from one channel to another 0.13 eV off, while three monolayer transistors' electron barriers (Xing et al. and Liu et al.) were 0.16 to 0.63 eV under the calculated ones. The change from one contact to another is much less sure: in those spectra it was 0.23 eV off, no better than predicting no change (0.20), and in devices, mostly of thicker flakes that were calculated as one sheet, it was 0.34 eV off against 0.42, a gain that rests on one laboratory's series, with only 5 of 14 large calculated changes measured at half their size or more. One more measured contact gave no result, as its relaxation didn't settle. A later comparison, with one spectrum each of MoSSe, WSSe, PtTe₂, phosphorene, arsenene and PbI₂ (such as that of Sakano et al.), was worse: their hole barriers were 0.38 eV off (0.73 for phosphorene), and a change of channel 0.41 eV, against 0.73 for predicting none. Beyond those, only the dichalcogenides of Mo and W, PtSe₂, InSe and GaSe were compared. The other properties, the metallic compounds and most of the other contacts weren't.", "properties": {"electron barrier": {"bar": "missed, with an error of 0.23 eV in a change of contact in spectra, against 0.20 for predicting no change, though it met the bar in devices and, over all the spectra, for a change of channel", "least_change_taken_as_resolved": "0.45 eV"}, "hole barrier": {"bar": "missed, with an error of 0.23 eV in a change of contact in spectra, against 0.20 for predicting no change, though it met the bar in devices and, over all the spectra, for a change of channel", "least_change_taken_as_resolved": "0.45 eV"}}, "failed": {"a barrier's change between two contacts, against spectra": "an error in a change of 0.23 eV, against a bar of 0.40 and 0.20 for predicting no change, though it beat that against devices"}}, "limits": "This is an ideal, clean and static contact to an undoped sheet, unlike a metal that is evaporated straight onto one. The free sheet's edges are moved rigidly, which leaves out the contact's screening of the gap and the mixing of their states. Barriers read from transistors can be far lower. Only pure Fe, Co and Ni have spin, and no charge density wave is looked for. The sheet can shift one thin slab's work function by up to about 0.3 eV.", "definitions": "The electron barrier is the sheet's conduction edge less the Fermi level, and the hole barrier the Fermi level less its valence edge. The spacing is between the two facing planes of atoms. The work of separation parts the two without letting either relax.", "free_sheet": {"structure": "2H", "lattice_A": [3.299, 3.299], "ionisation_energy_eV": 5.229, "electron_affinity_eV": 3.48}, "values": {"electron_barrier_eV": 0.568, "hole_barrier_eV": 1.181, "work_function_of_slab_underside_eV": 4.098, "vacuum_level_change_on_adding_sheet_eV": -0.032, "rigid_work_of_separation_J_per_m2": 0.521, "spacing_between_outer_planes_A": 3.164}, "cells": [{"contact_thickness": "4 planes", "contact_strains": [0.0308, -0.0081], "area_A2": 56.54, "weight": 0.5, "values": {"electron_barrier_eV": 0.498, "hole_barrier_eV": 1.251, "work_function_of_slab_underside_eV": 4.028, "vacuum_level_change_on_adding_sheet_eV": -0.033, "rigid_work_of_separation_J_per_m2": 0.521, "spacing_between_outer_planes_A": 3.165}, "largest_force_eV_per_A": 0.013, "structure_from_learned_potential": {"cell_A": [[3.299, 0.0, 0.0], [0.0, 17.141, 0.0], [0.0, 0.0, 27.632]], "symbols": ["W", "Se", "Se", "W", "Se", "Se", "W", "Se", "Se", "W", "Se", "Se", "W", "Se", "Se", "W", "Se", "Se", "Zr", "Zr", "Zr", "Zr", "Zr", "C", "C", "C", "C", "C", "Zr", "Zr", "Zr", "Zr", "Zr", "C", "C", "C", "C", "C", "Zr", "Zr", "Zr", "Zr", "Zr", "C", "C", "C", "C", "C", "Zr", "Zr", "Zr", "Zr", "Zr", "C", "C", "C", "C", "C"], "positions_A": [[2.62, 6.664, 18.937], [2.633, 8.55, 20.632], [2.642, 8.57, 17.297], [4.283, 9.502, 18.958], [4.274, 11.455, 20.563], [4.266, 11.344, 17.238], [2.624, 12.35, 18.856], [2.638, 14.313, 20.44], [2.648, 14.191, 17.11], [4.289, 15.208, 18.736], [4.271, 17.131, 20.377], [4.261, 17.111, 17.063], [2.619, 18.091, 18.716], [2.636, 19.946, 20.44], [2.646, 20.049, 17.113], [4.287, 20.953, 18.81], [4.272, 22.792, 20.565], [4.264, 22.92, 17.244], [-0.014, 13.716, 13.957], [0.009, 10.286, 13.952], [0.009, 6.853, 13.953], [-0.013, 3.423, 13.956], [0.015, -0.001, 13.953], [1.649, 15.434, 13.945], [1.663, 12.011, 13.95], [1.632, 8.571, 13.954], [1.667, 5.134, 13.95], [1.642, 1.713, 13.946], [1.649, 15.427, 11.661], [1.649, 11.999, 11.661], [1.649, 8.57, 11.661], [1.649, 5.142, 11.661], [1.649, 1.714, 11.661], [0.0, 0.0, 11.695], [0.0, 13.713, 11.695], [0.0, 10.284, 11.695], [0.0, 6.856, 11.695], [0.0, 3.428, 11.695], [0.0, 0.0, 9.35], [0.0, 13.713, 9.35], [0.0, 10.284, 9.35], [0.0, 6.856, 9.35], [0.0, 3.428, 9.35], [1.649, 1.714, 9.312], [1.649, 15.427, 9.312], [1.649, 11.999, 9.312], [1.649, 8.57, 9.312], [1.649, 5.142, 9.312], [1.649, 1.714, 7.065], [1.649, 15.427, 7.065], [1.649, 11.999, 7.065], [1.649, 8.57, 7.065], [1.649, 5.142, 7.065], [3.299, 3.428, 7.0], [3.299, 0.0, 7.0], [3.299, 13.713, 7.0], [3.299, 10.284, 7.0], [3.299, 6.856, 7.0]]}, "structure_after_dft": {"cell_A": [[3.299, 0.0, 0.0], [0.0, 17.141, 0.0], [0.0, 0.0, 27.632]], "symbols": ["W", "Se", "Se", "W", "Se", "Se", "W", "Se", "Se", "W", "Se", "Se", "W", "Se", "Se", "W", "Se", "Se", "Zr", "Zr", "Zr", "Zr", "Zr", "C", "C", "C", "C", "C", "Zr", "Zr", "Zr", "Zr", "Zr", "C", "C", "C", "C", "C", "Zr", "Zr", "Zr", "Zr", "Zr", "C", "C", "C", "C", "C", "Zr", "Zr", "Zr", "Zr", "Zr", "C", "C", "C", "C", "C"], "positions_A": [[2.599, 6.667, 18.94], [2.616, 8.563, 20.624], [2.622, 8.564, 17.286], [4.266, 9.507, 18.948], [4.25, 11.481, 20.518], [4.239, 11.326, 17.184], [2.6, 12.353, 18.802], [2.622, 14.33, 20.362], [2.635, 14.19, 17.031], [4.272, 15.218, 18.661], [4.244, 17.135, 20.306], [4.229, 17.133, 16.983], [2.592, 18.101, 18.654], [2.622, 19.939, 20.398], [2.633, 20.081, 17.066], [4.274, 20.964, 18.785], [4.251, 22.786, 20.56], [4.242, 22.939, 17.227], [-0.018, 13.719, 13.955], [0.007, 10.289, 13.944], [0.012, 6.853, 13.943], [-0.02, 3.42, 13.956], [0.026, -0.002, 13.951], [1.646, 15.432, 13.976], [1.664, 12.009, 13.979], [1.639, 8.572, 13.983], [1.659, 5.135, 13.982], [1.652, 1.71, 13.977], [1.649, 15.427, 11.672], [1.649, 11.999, 11.672], [1.649, 8.57, 11.672], [1.649, 5.142, 11.672], [1.649, 1.714, 11.672], [0.0, 0.0, 11.696], [0.0, 13.713, 11.696], [0.0, 10.284, 11.696], [0.0, 6.856, 11.696], [0.0, 3.428, 11.696], [0.0, 0.0, 9.36], [0.0, 13.713, 9.36], [0.0, 10.284, 9.36], [0.0, 6.856, 9.36], [0.0, 3.428, 9.36], [1.649, 1.714, 9.33], [1.649, 15.427, 9.33], [1.649, 11.999, 9.33], [1.649, 8.57, 9.33], [1.649, 5.142, 9.33], [1.649, 1.714, 7.092], [1.649, 15.427, 7.092], [1.649, 11.999, 7.092], [1.649, 8.57, 7.092], [1.649, 5.142, 7.092], [3.299, 3.428, 7.037], [3.299, 0.0, 7.037], [3.299, 13.713, 7.037], [3.299, 10.284, 7.037], [3.299, 6.856, 7.037]]}}, {"contact_thickness": "5 planes", "contact_strains": [0.0308, -0.0081], "area_A2": 56.54, "weight": 0.5, "values": {"electron_barrier_eV": 0.638, "hole_barrier_eV": 1.111, "work_function_of_slab_underside_eV": 4.167, "vacuum_level_change_on_adding_sheet_eV": -0.032, "rigid_work_of_separation_J_per_m2": 0.52, "spacing_between_outer_planes_A": 3.163}, "largest_force_eV_per_A": 0.012, "structure_from_learned_potential": {"cell_A": [[3.299, 0.0, 0.0], [0.0, 17.141, 0.0], [0.0, 0.0, 29.981]], "symbols": ["W", "Se", "Se", "W", "Se", "Se", "W", "Se", "Se", "W", "Se", "Se", "W", "Se", "Se", "W", "Se", "Se", "Zr", "Zr", "Zr", "Zr", "Zr", "C", "C", "C", "C", "C", "Zr", "Zr", "Zr", "Zr", "Zr", "C", "C", "C", "C", "C", "Zr", "Zr", "Zr", "Zr", "Zr", "C", "C", "C", "C", "C", "Zr", "Zr", "Zr", "Zr", "Zr", "C", "C", "C", "C", "C", "Zr", "Zr", "Zr", "Zr", "Zr", "C", "C", "C", "C", "C"], "positions_A": [[2.617, 11.174, 21.075], [2.633, 13.026, 22.806], [2.643, 13.136, 19.478], [4.284, 14.035, 21.177], [4.27, 15.877, 22.929], [4.262, 15.997, 19.608], [2.618, 16.886, 21.298], [2.63, 18.781, 22.981], [2.639, 18.783, 19.646], [4.28, 19.724, 21.302], [4.271, 21.68, 22.901], [4.263, 21.562, 19.575], [2.62, 22.573, 21.192], [2.636, 24.532, 22.781], [2.646, 24.42, 19.453], [4.286, 25.433, 21.081], [4.269, 27.349, 22.732], [4.26, 27.344, 19.417], [-0.012, 13.707, 16.303], [0.014, 10.283, 16.3], [-0.014, 6.86, 16.304], [0.01, 3.429, 16.299], [0.007, -0.004, 16.3], [1.666, 15.419, 16.304], [1.642, 11.997, 16.299], [1.65, 8.576, 16.297], [1.66, 5.154, 16.303], [1.634, 1.716, 16.306], [1.649, 15.427, 14.01], [1.649, 11.999, 14.01], [1.649, 8.57, 14.01], [1.649, 5.142, 14.01], [1.649, 1.714, 14.01], [0.0, 0.0, 14.047], [0.0, 13.713, 14.047], [0.0, 10.284, 14.047], [0.0, 6.856, 14.047], [0.0, 3.428, 14.047], [0.0, 0.0, 11.677], [0.0, 13.713, 11.677], [0.0, 10.284, 11.677], [0.0, 6.856, 11.677], [0.0, 3.428, 11.677], [1.649, 1.714, 11.672], [1.649, 15.427, 11.672], [1.649, 11.999, 11.672], [1.649, 8.57, 11.672], [1.649, 5.142, 11.672], [1.649, 1.714, 9.354], [1.649, 15.427, 9.354], [1.649, 11.999, 9.354], [1.649, 8.57, 9.354], [1.649, 5.142, 9.354], [3.299, 3.428, 9.322], [3.299, 0.0, 9.322], [3.299, 13.713, 9.322], [3.299, 10.284, 9.322], [3.299, 6.856, 9.322], [0.0, 3.428, 7.072], [0.0, 0.0, 7.072], [0.0, 13.713, 7.072], [0.0, 10.284, 7.072], [0.0, 6.856, 7.072], [1.649, 5.142, 7.0], [1.649, 1.714, 7.0], [1.649, 15.427, 7.0], [1.649, 11.999, 7.0], [1.649, 8.57, 7.0]]}, "structure_after_dft": {"cell_A": [[3.299, 0.0, 0.0], [0.0, 17.141, 0.0], [0.0, 0.0, 29.981]], "symbols": ["W", "Se", "Se", "W", "Se", "Se", "W", "Se", "Se", "W", "Se", "Se", "W", "Se", "Se", "W", "Se", "Se", "Zr", "Zr", "Zr", "Zr", "Zr", "C", "C", "C", "C", "C", "Zr", "Zr", "Zr", "Zr", "Zr", "C", "C", "C", "C", "C", "Zr", "Zr", "Zr", "Zr", "Zr", "C", "C", "C", "C", "C", "Zr", "Zr", "Zr", "Zr", "Zr", "C", "C", "C", "C", "C", "Zr", "Zr", "Zr", "Zr", "Zr", "C", "C", "C", "C", "C"], "positions_A": [[2.59, 11.186, 21.014], [2.62, 13.018, 22.765], [2.631, 13.168, 19.432], [4.272, 14.046, 21.153], [4.25, 15.872, 22.924], [4.242, 16.015, 19.591], [2.598, 16.888, 21.299], [2.614, 18.795, 22.969], [2.62, 18.775, 19.631], [4.263, 19.728, 21.287], [4.247, 21.707, 22.85], [4.236, 21.545, 19.517], [2.597, 22.576, 21.134], [2.62, 24.549, 22.7], [2.632, 24.421, 19.371], [4.27, 25.444, 21.004], [4.243, 27.352, 22.66], [4.228, 27.368, 19.336], [-0.019, 13.704, 16.307], [0.025, 10.281, 16.303], [-0.018, 6.862, 16.307], [0.009, 3.433, 16.297], [0.01, -0.002, 16.295], [1.659, 15.419, 16.334], [1.651, 11.993, 16.329], [1.646, 8.574, 16.327], [1.663, 5.152, 16.331], [1.639, 1.716, 16.335], [1.649, 15.427, 14.023], [1.649, 11.999, 14.023], [1.649, 8.57, 14.023], [1.649, 5.142, 14.023], [1.649, 1.714, 14.023], [0.0, 0.0, 14.054], [0.0, 13.713, 14.054], [0.0, 10.284, 14.054], [0.0, 6.856, 14.054], [0.0, 3.428, 14.054], [0.0, 0.0, 11.696], [0.0, 13.713, 11.696], [0.0, 10.284, 11.696], [0.0, 6.856, 11.696], [0.0, 3.428, 11.696], [1.649, 1.714, 11.692], [1.649, 15.427, 11.692], [1.649, 11.999, 11.692], [1.649, 8.57, 11.692], [1.649, 5.142, 11.692], [1.649, 1.714, 9.369], [1.649, 15.427, 9.369], [1.649, 11.999, 9.369], [1.649, 8.57, 9.369], [1.649, 5.142, 9.369], [3.299, 3.428, 9.334], [3.299, 0.0, 9.334], [3.299, 13.713, 9.334], [3.299, 10.284, 9.334], [3.299, 6.856, 9.334], [0.0, 3.428, 7.1], [0.0, 0.0, 7.1], [0.0, 13.713, 7.1], [0.0, 10.284, 7.1], [0.0, 6.856, 7.1], [1.649, 5.142, 7.045], [1.649, 1.714, 7.045], [1.649, 15.427, 7.045], [1.649, 11.999, 7.045], [1.649, 8.57, 7.045]]}}], "run_times": ["starting structure from the learned potential PET-MAD, 2 runs (58 to 68 atoms): 29 to 45 s each on 16 vCPUs (AMD EPYC, Intel Xeon).", "r²SCAN+rVV10 relaxation in our DFT code, 2 runs (58 to 68 atoms): 815 to 919 s each on 16 vCPUs (Intel Xeon).", "r²SCAN+rVV10 single point in our DFT code (58 atoms): 88 s on 16 vCPUs (AMD EPYC).", "r²SCAN+rVV10 single points on the whole and its two parts in our DFT code, 2 runs (58 to 68 atoms): 223 to 234 s each on 16 vCPUs (Intel Xeon).", "r²SCAN+rVV10 single point in our DFT code (68 atoms): 133 s on 60 vCPUs (AMD EPYC)."]}